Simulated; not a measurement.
{"formula": "B3N3H6Cl6", "space_group": "Pnma", "property": "spin–orbit splittings at the band edges", "method": {"name": "r²SCAN with spin–orbit coupling", "program": "dft", "known_error": "In our tests on 11 semiconductors with no atom heavier than tellurium, r²SCAN's split-off energies were typically 5% under the measured ones (in Carrier and Wei, arXiv:cond-mat/0403409), while its gaps are usually too narrow, and its spin splittings have had only one test against measurement (Sakano et al., arXiv:1205.3005)."}, "notes": ["The bands, and so the gap, were made self-consistent with spin–orbit coupling, with no atom moved.", "The crystal has an inversion, which with time reversal keeps every level twofold, so no band's spins are split.", "The remaining notes are on the crystal's structure and ground state.", "In a crystal of molecules, the gap in r²SCAN+rVV10 was typically 35 to 45% narrower than by G₀W₀ in our tests."], "structure": {"cell": {"a": 10.264, "b": 11.943, "c": 8.104}, "sites": [["B", "4c", 0.0394, 0.25, 0.2099], ["B", "8d", 0.1675, 0.1358, 0.9682], ["N", "4c", 0.2355, 0.25, 0.9234], ["N", "8d", 0.1136, 0.1434, 0.149], ["H", "4c", 0.2548, 0.25, 0.7996], ["H", "4c", 0.3266, 0.25, 0.9773], ["H", "8d", 0.055, 0.0747, 0.1671], ["H", "8d", 0.1907, 0.1302, 0.2274], ["Cl", "4c", 0.042, 0.25, 0.439], ["Cl", "4c", 0.3703, 0.25, 0.3665], ["Cl", "8d", 0.0354, 0.1059, 0.8212], ["Cl", "8d", 0.2077, 0.5239, 0.4669]], "relaxed_in": "r²SCAN+rVV10", "starting_structure": "a measured one from the Crystallography Open Database"}, "values": {"r²SCAN_gap_without_the_coupling_eV": 6.55, "r²SCAN_gap_with_the_coupling_eV": 6.55, "valence_top_at": "Γ", "conduction_bottom_at": "Γ", "valence_spin_splitting_meV": 0, "valence_spin_splitting_coefficient_α_eV_Å": 0, "conduction_spin_splitting_meV": 0, "conduction_spin_splitting_coefficient_α_eV_Å": 0}, "ground_state": {"method": "r²SCAN+rVV10", "program": "dft", "energy_above_hull_meV_per_atom": 16, "magnetic_order": "none"}, "notes_on_the_results": {"notes": ["Without the coupling, neither edge is a threefold level that lies clear of the other bands, so no split-off energy is given."]}, "run_times": {"this_property": ["r²SCAN single point, 2 runs (72 atoms): 12 s (12 k-points) and 12 s (54 k-points) on 16 vCPUs.", "r²SCAN single point with band energies, 2 runs (72 atoms, 12 k-points): 8 s (bands at 5 k-points) and 39 s (bands at 48 k-points) on 16 vCPUs.", "r²SCAN+SOC single point with band energies (72 atoms, 12 k-points, with a search for the band edges over many further k-points): 1.9 min on 16 vCPUs (Intel Xeon).", "Together these used 49 vCPU-minutes."]}}